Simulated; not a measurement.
{"formula": "Ni4Pd2Pt3", "space_group": "C2/m", "property": "band gap", "method": {"name": "HSE06, without phonons or spin–orbit coupling", "program": "dft", "known_error": "In our tests HSE06 closed several narrow gaps, of up to 0.3 eV, and an optical one of 0.75 eV. A zero can also be false where the real crystal has a lower symmetry."}, "notes": ["The remaining notes are on the crystal's structure and ground state.", "r²SCAN can give a metal moments that are too large, or that the real one lacks, and can choose the wrong order."], "structure": {"cell": {"a": 11.199, "b": 3.747, "c": 6.027, "beta": 107.87}, "sites": [["Ni", "4i", 0.1105, 0, 0.6742], ["Ni", "4i", 0.3298, 0, 0.9948], ["Pd", "4i", 0.2294, 0, 0.3234], ["Pt", "2a", 0, 0, 0], ["Pt", "4i", 0.4497, 0, 0.6699]], "relaxed_in": "r²SCAN", "starting_structure": "a calculated one from the Alexandria database"}, "values": {"band_gap_eV": 0.0}, "ground_state": {"method": "r²SCAN", "program": "dft", "energy_above_hull_meV_per_atom": 59, "band_gap_eV": 0.0, "band_gap_with_spin_orbit_eV": 0.0, "magnetic_order": "ferromagnetic"}, "notes_on_the_results": {"notes": ["Neither spin has a gap at the Fermi level in HSE06.", "HSE06's result is from a start with a U on the d or f orbitals (but none in the result), which ends 2 meV per atom below the usual start, with no atom moved."]}, "run_times": {"this_property": ["HSE06 single point with band energies, 2 runs (9 atoms, 135 k-points, bands at 14 k-points, spin-polarised): 67 to 73 s each on 16 vCPUs (AMD EPYC).", "HSE06 single point (9 atoms, 135 k-points, spin-polarised): 41 s on 16 vCPUs (AMD EPYC).", "Together these used 48 vCPU-minutes."]}}